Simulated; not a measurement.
{"formula": "Rb2PaF6", "space_group": "P4_2/mnm", "property": "relaxed structure and formation energy", "method": {"name": "r²SCAN", "program": "dft", "known_error": "On compounds of Pa to Cm in our tests, with or without rVV10, it missed over 50 measured formation enthalpies by 0.07 to 0.08 eV per atom and 147 volumes by 2.2% on average. Its competing phases and elements may have used any of our builds. Put on one zero, their energies agreed within 0.13 meV per atom in nine of ten, but about one magnetic run in fifty ended in another state."}, "notes": ["A learned potential took the relaxation's first steps, and DFT finished it. No distortion of lower symmetry was looked for, except any that an order of spins or orbitals brings, so the crystal may be unstable against one.", "The values with spin–orbit coupling rest on a further run, with no atom moved and the spins started along c. All the others leave it out. With Pa to Cm we haven't tested the coupling's effect on the formation energy against measurement, and it can differ much between functionals and between programs.", "The hull is built from a list of measured and predicted phases of these elements, in the same method. Most of those were relaxed by a learned potential and then loosely by DFT, which in a few left the potential's cell as it was.", "In our tests the cohesive energies of Th to Cm missed by up to 1 eV per atom.", "A label such as F1 counts that element's sites, in the structure's order.", "The formation energy is relative to bcc Rb, tetragonal Pa and F₂ molecules.", "Few compounds of Pa have been made, so a missing competing phase is likelier than usual.", "A partly filled 5f shell has several states in r²SCAN, and a calculation can end in one that is up to 0.1 eV per atom above the lowest, with another gap and another ranking of the magnetic orders.", "The moments on protactinium are the spins alone, without the orbital moment, which opposes the spin and is usually as large or larger. The real moments on protactinium, and their order, may be quite different, or they may vanish.", "Protactinium has no stable isotope, so this crystal is radioactive.", "With spin–orbit coupling a gap in r²SCAN is usually too narrow, so it needn't be nearer the real one than the gap without.", "r²SCAN can choose the wrong magnetic order, or give one to a crystal that really has none."], "caution": "Some of these results are doubtful; see the notes after them.", "values": {"formation_energy_eV_per_atom": -3.654, "energy_above_hull_meV_per_atom": 51, "cohesive_energy_eV_per_atom": 5.12, "band_gap_eV": 1.55, "gap_is_direct": true, "least_direct_gap_eV": 1.55, "density_g_per_cm3": 3.98, "volume_Å3_per_atom": 23.89, "magnetic_order": "ferromagnetic", "kind_of_order_is_decided_in_this_method": false, "net_moment_μB_per_formula_unit": 1.0, "formation_energy_with_spin_orbit_eV_per_atom": -3.654, "band_gap_with_spin_orbit_eV": 1.37, "dimensions_of_bonding": 3, "is_polar": false, "nearest_neighbours_Å": {"Pa–F": 2.2, "Rb–F": 2.75}, "neighbours": {"Rb": "6 F (2 at 2.75, 2 at 2.82 and 2 at 2.87 Å) [RbF₆ octahedron, angles 61 to 105°]", "Pa": "6 F at 2.20 Å [PaF₆ octahedron, angles 84 to 96°]", "F1": "1 Pa at 2.20 Å and 2 Rb at 2.82 Å", "F2": "1 Pa at 2.20 Å and 2 Rb at 2.75 and 2.87 Å"}, "lowest_mixture_of_other_formulas": [{"formula": "Rb7Pa6F32", "space_group": "R-3", "share_of_atoms": 0.619, "formation_energy_eV_per_atom": -3.87, "structure_is_by_analogy": true}, {"formula": "Rb5PaF9", "space_group": "Cmc2_1", "share_of_atoms": 0.378, "formation_energy_eV_per_atom": -3.388, "structure_is_by_analogy": true}, {"formula": "Pa", "share_of_atoms": 0.003}], "energy_above_that_mixture_meV_per_atom": 20}, "structure": {"cell": {"a": 5.927, "c": 12.242}, "sites": [["Rb", "4e", 0, 0, 0.336], ["Pa", "2a", 0, 0, 0], ["F", "4f", 0.263, 0.263, 0], ["F", "8j", 0.325, 0.325, 0.3658]], "relaxed_in": "r²SCAN", "before_relaxation": {"source": "a calculated one from the Open Quantum Materials Database", "space_group": "P4_2/mnm", "cell": {"a": 5.684, "c": 11.983}, "sites": [["Rb", "4e", 0, 0, 0.3325], ["Pa", "2a", 0, 0, 0], ["F", "4f", 0.2727, 0.2727, 0], ["F", "8j", 0.3213, 0.3213, 0.3618]]}}, "notes_on_the_results": {"notes": ["The lowest orders that were compared lie within 1 meV per magnetic atom of each other, so in this method the crystal would order only below about 10 K, if at all, unless other pairs of spins couple more strongly.", "The crystal lies 51 meV per atom above another structure of this formula, one built by analogy with a form of Rb₂ThF₆, in space group P-62m. That structure has a formation energy of −3.705 eV per atom and 17.0 Å³ per atom, and is listed with 9 atoms in its primitive cell. On its own mesh of k-points, that structure's gap is 0.8 eV in r²SCAN (a full calculation may find another magnetic order, and a gap that differs by about 1 eV).", "The relaxed crystal is itself among the listed phases, one from OQMD.", "The magnetic order is undecided, since the lowest states are too close to rank with confidence.", "The band gap is direct, at Γ. Both edges of the gap belong to the majority spin. The valence bands are as high at Z, to within 0.01 eV. r²SCAN puts the filled 5f levels of protactinium too high and the empty ones too low, so the real gap may be much wider than r²SCAN's, as it was by 1.5 to 2 eV in our tests of three dioxides."]}, "run_times": {"relaxation_and_ground_state": ["The learned potential PET-MAD, first guess at the structure, which DFT may not use (18 atoms): 18 s on 4 vCPUs (AMD EPYC).", "r²SCAN single point, 5 runs (18 atoms): from 10 s (32 k-points, light settings) to 27 s (36 k-points, spin-polarised, light settings) on 4 vCPUs (Intel Xeon), summing to 90 s.", "r²SCAN single point, 7 runs (spin-polarised): from 8 s (36 atoms, 16 k-points, light settings) to 53 s (36 atoms, 64 k-points) on 16 vCPUs, summing to 2.6 min.", "r²SCAN relaxation (18 atoms, 32 k-points, spin-polarised, 5 steps): 14 s on 16 vCPUs (AMD EPYC).", "r²SCAN single point with band energies, 2 runs (18 atoms, 128 k-points, spin-polarised): 8 s (bands at 6 k-points) and 18 s (bands at 24 k-points) on 16 vCPUs (AMD EPYC).", "r²SCAN single point with band energies (18 atoms, 16 k-points, bands at 11 k-points, spin-polarised): 23 s on 4 vCPUs (Intel Xeon).", "r²SCAN+SOC single point with band energies, 2 runs (18 atoms, 16 k-points): 11 s (bands at 11 k-points) and 13 s (with a search for the band edges over many further k-points) on 16 vCPUs (AMD EPYC).", "Together these used 67 vCPU-minutes."]}}